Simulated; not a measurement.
{"formula": "NaPuCl6", "space_group": "P-31m", "property": "effective masses", "method": {"name": "r²SCAN+rVV10 without spin–orbit coupling or phonons, as the bare bands' conductivity masses, averaged over each edge's carriers at 300 K", "program": "The DFT code and BoltzTraP2 26.3.1"}, "notes": ["A carrier's mass is the harmonic mean over directions.", "The distance to the next band is the least at one k-point, among the states within 0.1 eV of the edge.", "The masses are averaged over magnetic domains.", "The moments are held in their order, which a real crystal may have lost at 300 K. Another order, even of nearly the same energy, can halve or double a heavy mass.", "Values are capped at 50 mₑ. A heavier mass is only rough, and the interpolation's noise can make it far too light.", "In reality an actinide's 5f bands are much changed by spin–orbit coupling and by correlation, which are left out, so the figures for any edge that is made of them are only a rough guide.", "The remaining notes are on the crystal's structure and ground state.", "A partly filled 5f shell has several states in r²SCAN, and a calculation can end in one that is up to 0.1 eV per atom above the lowest, with another gap and another ranking of the magnetic orders.", "r²SCAN puts the filled 5f levels of plutonium too high and the empty ones too low, so the real gap may be much wider than r²SCAN's, as it was by 1.5 to 2 eV in our tests of three dioxides.", "r²SCAN+rVV10 can choose the wrong magnetic order, or give one to a crystal that really has none."], "caution": "Some of these results are doubtful; see the notes after them.", "values": {"electron_mass_mₑ": 23, "electron_masses_by_direction_mₑ": {"in the ab plane": 16, "along c": "over 50"}, "electron_density_of_states_mass_mₑ": 12, "effective_density_of_conduction_states_at_300_K_per_cm3": 1.1e+21, "distance_to_the_next_conduction_band_of_its_spin_eV": 0.24, "hole_mass_mₑ": 12, "hole_masses_by_direction_mₑ": {"in the ab plane": 13, "along c": 9.4}, "hole_density_of_states_mass_mₑ": 9.7, "effective_density_of_valence_states_at_300_K_per_cm3": 7.6e+20, "distance_to_the_next_valence_band_of_its_spin_eV": 0.0}, "structure": {"cell": {"a": 6.274, "c": 7.025}, "sites": [["Na", "1a", 0, 0, 0], ["Pu", "1b", 0, 0, 0.5], ["Cl", "6k", 0.319, 0, 0.2823]], "relaxed_in": "r²SCAN+rVV10", "starting_structure": "a calculated one from the Alexandria database"}, "ground_state": {"method": "r²SCAN+rVV10", "program": "dft", "energy_above_hull_meV_per_atom": 102, "magnetic_order": "antiferromagnetic", "kind_of_order_is_decided_in_this_method": false}, "notes_on_the_results": {"notes": ["Electrons: 16.0 mₑ in the ab plane and 150 along c, with a harmonic mean of 22.8. Their density-of-states mass, with all bands and valleys, is 12.2 mₑ. At the edge's own wavevector, the next band of its spin lies 0.40 eV higher. Among the states within 0.1 eV of the edge, that vertical distance falls to about 0.24 eV.", "The gap of these bands, 1.05 eV, is well under HSE06's, 2.15, so their edges may be other states than the real ones, or have other shapes.", "The magnetic cell is twice as large as the crystal's primitive cell. That folds the bands, so the next band can be the same one, brought from another wavevector.", "The remaining notes are on the crystal's structure and ground state.", "The ground state's moments on plutonium are the spins alone, without the orbital moments that spin–orbit coupling brings. The real moments on plutonium, and their order, may be quite different, or they may vanish.", "The magnetic order is undecided, since the lowest states are too close to rank with confidence.", "The gap depends on the order: in r²SCAN+rVV10 and on the same k-points, another state, with a net moment of 3.0 μB per formula unit, has a gap that is 0.11 eV narrower."], "on_the_method": {"known_error": "We have no test on magnets or on bands as narrow as its electrons' and holes', whose masses depend strongly on the functional, and whose real carriers often hop as small polarons."}}, "run_times": {"this_property": ["r²SCAN+rVV10 single point with band energies, 4 runs (16 atoms, 96 k-points, spin-polarised): from 68 s (bands at 42 k-points) to 1.8 min (bands at 320 k-points) on 16 vCPUs (Intel Xeon), summing to 5.8 min.", "BoltzTraP2, band interpolation and Boltzmann transport (16 atoms, 24 bands, 284 irreducible k-points): 4 s on 4 vCPUs (AMD EPYC).", "Together these used 93 vCPU-minutes."]}}